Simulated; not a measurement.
{"material": "amorphous SiO₂/largely crystalline HfO₂ with an oxide layer of 75% Th and 25% Mg", "family": "dipole layers between amorphous silica and largely crystalline hafnia", "design": {"dopant": "Th", "codopant": "Mg", "share": 25}, "added_cations_1e14_per_cm2": {"Mg": 1.81, "Th": 5.44}, "method": "Learned potentials made this structure. NEP89 quenched the two films, and PET-MAD relaxed them, and then, with every mass set to 25 u, melted the middle of the stack at 5000 K, held it at 3200 K for 4.5 ps, cooled it to 1400 K in 9 ps and then to 100 K, and relaxed it. r²SCAN at 500 eV (PAW, Γ point, dipole correction) then relaxed it for up to 12 steps, towards 0.12 eV/Å. Atoms tagged 0 stayed where the potentials put them, and those tagged 2 moved as one body. The undoped stacks' and crystalline oxides' values were calculated beforehand in the DFT code, with the same PAW files. A threshold shift is the vacuum step of a blank, which is the same stack with a layer of HfO₂, less this stack's.", "check_against_measurements": "This method missed its check: for six elements, differences between mean shifts were 0.32 V off, where 0.25 was allowed and predicting no change gives 0.44. That supports a large change's direction, and not its size. The other quantities are unchecked. No measured shift was compared for Th.", "limits": "There is no silicon channel, gate metal or fixed charge, and the layer was put at the interface by hand. The potentials have no explicit long-range electrostatics. PET-MAD's energies favour large dipoles more than r²SCAN's do, so it probably exaggerates differences between layers. The slab's free faces can set its gap. The melt's height is fixed by an assumed volume for each oxide, which the added thickness mostly repeats.", "note": "This is one small glass. Its step scatters from glass to glass by 0.6 to 1.2 V, depending on the layer, so only the mean of many is a prediction. A state's shares are as the DFT code divides it among the atoms, and another division would give other shares.", "zero_of_the_shifts": "The blank only adds HfO₂ to HfO₂, which should shift nothing, yet its vacuum step lies 0.26 ± 0.05 V from that of the stack with no layer, for an unknown cause. So the zero of these shifts is unsure by about that much, and those from the blank were mostly more negative than the measured ones.", "threshold_shift_of_all_cells_V": {"mean": -0.426, "standard_error": 0.066, "cells": 126, "mean_from_the_stack_with_no_layer": -0.151}, "r2SCAN": {"vacuum_step_hafnia_less_silica_eV": -0.707, "slab_gap_eV": 4.121, "highest_filled_state_shares": {"Si": 0.01, "O": 0.9, "Hf": 0.01, "Th": 0.08, "Mg": 0.0}, "lowest_empty_state_shares": {"Si": 0.0, "O": 0.39, "Hf": 0.61, "Th": 0.0, "Mg": 0.0}, "threshold_shift_V": -1.088, "largest_force_left_eV_per_angstrom": 0.633, "dopants": {"Mg": {"effective_coordination_number": 3.99, "oxygen_bond_angstrom": 2.02, "share_of_its_oxygens_on_Si": 0.44, "share_of_its_oxygens_on_Hf": 0.56}, "Th": {"effective_coordination_number": 5.62, "oxygen_bond_angstrom": 2.333, "share_of_its_oxygens_on_Si": 0.42, "share_of_its_oxygens_on_Hf": 0.42}}, "Si_O_Si_bridges": 40, "oxygens_on_one_Si": 14, "O_O_bonds": 0}, "structure_from_the_learned_potentials": {"cell_angstrom": [10.5, 10.5, 29.0], "elements": "Si O O Si O O Si O O O O O O O O O O O Si Si O Si O O O O Si Si O O Si O O Si Si O Si O Si Si O O O O Si Si O O O O O O O Si Si O O O Si Si Si O O Si O O O Si O O O Si O O O O Hf O O O O Hf O O O O Hf O O O O O O Hf O Hf O O Hf O O O O Hf Hf Hf Hf Hf O Hf Hf Hf Hf O Hf Hf Hf O Hf O O O O Hf O Hf O O O O O O O O O O Hf O O Hf O Hf O O O O O Th Th O O Th O Th O O Mg O Th Th O O Mg O O O", "tags": "0010011010001101100100001001101110110010011110000110110111001001011101011112112111121122221212222122122211212111212211221112211122121222112221121111111111111111111111", "positions_angstrom": [[9.808, 4.388, 5.888], [6.827, 3.411, 7.682], [0.062, 2.191, 15.036], [0.954, 9.727, 6.335], [6.502, 7.398, 5.339], [5.066, 6.772, 9.633], [3.019, 4.502, 9.05], [2.878, 5.903, 8.244], [8.444, 7.411, 9.674], [0.759, 0.532, 5.35], [5.803, 4.938, 5.891], [9.678, 7.114, 7.343], [3.425, 4.962, 13.236], [3.788, 2.23, 11.208], [9.866, 4.404, 7.503], [2.921, 8.18, 9.321], [7.676, 0.809, 11.639], [4.779, 7.23, 7.176], [6.358, 0.833, 6.323], [6.33, 0.312, 12.455], [8.28, 4.0, 5.494], [10.03, 7.358, 5.78], [0.396, 3.266, 5.395], [7.738, 0.859, 7.222], [6.178, 4.381, 10.065], [0.888, 8.255, 5.654], [6.811, 3.658, 6.085], [9.417, 7.544, 10.982], [1.786, 9.534, 11.444], [4.859, 0.7, 7.04], [10.462, 3.84, 8.865], [2.644, 7.087, 11.755], [2.849, 6.774, 15.519], [3.263, 0.778, 7.474], [5.82, 3.288, 8.932], [3.572, 4.956, 10.607], [3.914, 7.117, 8.52], [10.159, 9.804, 7.357], [4.503, 1.131, 10.297], [6.037, 6.415, 6.535], [4.265, 3.652, 8.501], [9.086, 6.387, 12.033], [5.794, 1.799, 9.504], [1.568, 3.782, 8.961], [2.55, 5.491, 12.032], [0.844, 1.93, 6.2], [7.196, 6.24, 7.693], [6.655, 10.052, 5.342], [10.175, 5.834, 5.213], [10.359, 0.814, 11.673], [0.299, 9.775, 13.829], [2.39, 1.992, 6.763], [0.461, 7.54, 10.376], [0.987, 10.49, 12.529], [7.415, 8.677, 5.737], [9.093, 9.069, 11.49], [9.594, 3.734, 10.119], [3.407, 0.753, 9.098], [9.21, 0.554, 7.869], [8.287, 7.394, 8.111], [9.014, 0.151, 11.058], [6.299, 2.237, 5.479], [8.869, 8.301, 5.092], [1.957, 8.119, 10.689], [10.222, 1.77, 7.4], [5.767, 5.878, 12.129], [5.204, 10.478, 11.242], [5.274, 5.569, 10.677], [7.6, 8.695, 7.379], [9.061, 0.402, 9.445], [2.43, 9.941, 7.003], [9.129, 2.929, 15.035], [2.659, 5.565, 20.243], [2.031, 1.014, 13.23], [6.313, 5.524, 20.292], [6.297, 9.07, 23.896], [6.364, 4.222, 18.698], [0.927, 8.332, 18.273], [2.798, 9.073, 23.898], [8.331, 3.18, 18.783], [9.824, 5.556, 20.088], [9.729, 9.646, 18.487], [6.255, 7.976, 19.869], [4.543, 6.668, 21.894], [7.905, 1.892, 15.33], [2.386, 9.119, 16.47], [4.542, 2.67, 23.47], [9.795, 6.632, 23.855], [1.045, 9.392, 22.085], [2.795, 3.818, 23.908], [2.84, 8.017, 19.895], [6.293, 1.377, 23.841], [3.025, 2.741, 19.532], [2.796, 0.007, 22.365], [1.037, 1.422, 21.885], [6.297, 0.008, 22.368], [4.541, 1.417, 21.885], [1.014, 5.809, 17.905], [9.796, 0.012, 22.371], [9.797, 9.075, 23.903], [7.878, 5.612, 18.215], [4.546, 9.39, 22.079], [8.046, 1.421, 21.889], [4.547, 7.924, 23.475], [1.28, 1.674, 19.742], [7.895, 1.585, 19.841], [1.043, 2.67, 23.475], [2.854, 9.462, 18.498], [6.29, 3.819, 23.898], [1.224, 7.332, 16.416], [8.067, 6.957, 19.754], [9.692, 4.506, 18.08], [8.048, 7.924, 23.476], [4.563, 8.119, 17.941], [6.293, 5.258, 22.374], [2.794, 5.259, 22.381], [4.517, 6.756, 19.707], [0.642, 3.253, 18.711], [1.046, 7.926, 23.48], [9.793, 1.379, 23.846], [5.533, 2.546, 17.831], [1.274, 0.429, 18.171], [10.026, 7.332, 15.437], [9.795, 5.262, 22.382], [8.049, 6.67, 21.893], [0.98, 6.922, 19.81], [9.838, 0.612, 20.106], [6.27, 0.222, 20.197], [8.046, 4.144, 22.088], [8.049, 9.393, 22.083], [4.56, 5.216, 18.388], [2.796, 6.631, 23.851], [9.77, 8.16, 20.087], [2.791, 1.377, 23.836], [1.044, 4.145, 22.093], [6.298, 6.628, 23.846], [6.36, 9.425, 18.421], [7.961, 0.322, 18.323], [4.541, 4.141, 22.083], [8.043, 2.672, 23.475], [9.793, 3.821, 23.907], [4.648, 1.611, 19.656], [2.856, 0.262, 20.215], [1.041, 6.673, 21.897], [9.895, 9.924, 16.483], [8.161, 8.323, 18.16], [1.205, 4.72, 11.851], [8.517, 8.916, 14.989], [6.945, 5.21, 13.948], [6.506, 9.602, 16.373], [3.294, 2.079, 15.5], [1.467, 0.602, 15.553], [8.84, 3.82, 13.638], [3.641, 2.736, 13.394], [5.654, 1.525, 13.316], [6.782, 7.138, 14.967], [9.82, 4.515, 11.988], [6.22, 2.832, 20.216], [4.596, 8.192, 15.509], [5.715, 1.385, 15.787], [9.197, 4.097, 16.204], [6.869, 9.689, 13.495], [2.578, 4.418, 18.638], [4.291, 10.182, 14.96], [5.629, 3.76, 14.74], [4.548, 0.159, 18.178]]}, "structure_after_r2SCAN": {"cell_angstrom": [10.5, 10.5, 29.0], "elements": "Si O O Si O O Si O O O O O O O O O O O Si Si O Si O O O O Si Si O O Si O O Si Si O Si O Si Si O O O O Si Si O O O O O O O Si Si O O O Si Si Si O O Si O O O Si O O O Si O O O O Hf O O O O Hf O O O O Hf O O O O O O Hf O Hf O O Hf O O O O Hf Hf Hf Hf Hf O Hf Hf Hf Hf O Hf Hf Hf O Hf O O O O Hf O Hf O O O O O O O O O O Hf O O Hf O Hf O O O O O Th Th O O Th O Th O O Mg O Th Th O O Mg O O O", "tags": "0010011010001101100100001001101110110010011110000110110111001001011101011112112111121122221212222122122211212111212211221112211122121222112221121111111111111111111111", "positions_angstrom": [[9.808, 4.388, 5.888], [6.827, 3.411, 7.682], [0.082, 2.301, 14.953], [0.954, 9.727, 6.335], [6.502, 7.398, 5.339], [5.05, 6.791, 9.658], [3.007, 4.492, 9.04], [2.878, 5.903, 8.244], [8.445, 7.464, 9.668], [0.759, 0.532, 5.35], [5.803, 4.938, 5.891], [9.678, 7.114, 7.343], [2.867, 5.152, 13.185], [3.901, 2.402, 11.011], [9.866, 4.404, 7.503], [2.928, 8.255, 9.171], [7.636, 0.791, 11.571], [4.779, 7.23, 7.176], [6.358, 0.833, 6.323], [6.243, 0.316, 12.303], [8.28, 4.0, 5.494], [10.03, 7.358, 5.78], [0.396, 3.266, 5.395], [7.738, 0.859, 7.222], [6.157, 4.393, 10.064], [0.888, 8.255, 5.654], [6.811, 3.658, 6.085], [9.434, 7.618, 10.961], [1.945, 9.839, 11.118], [4.859, 0.7, 7.04], [10.484, 3.73, 8.804], [2.656, 7.314, 11.604], [2.585, 7.087, 15.174], [3.263, 0.778, 7.474], [5.817, 3.296, 8.927], [3.544, 5.01, 10.6], [3.914, 7.117, 8.52], [10.159, 9.804, 7.357], [4.508, 1.174, 10.201], [6.037, 6.415, 6.535], [4.265, 3.652, 8.501], [9.072, 6.408, 11.952], [5.83, 1.773, 9.409], [1.592, 3.713, 8.862], [2.358, 5.733, 11.811], [0.844, 1.93, 6.2], [7.196, 6.24, 7.693], [6.655, 10.052, 5.342], [10.175, 5.834, 5.213], [10.334, 0.856, 11.655], [0.905, 9.865, 13.636], [2.39, 1.992, 6.763], [0.446, 7.792, 10.318], [1.217, 10.735, 12.302], [7.415, 8.677, 5.737], [9.057, 9.092, 11.558], [9.572, 3.474, 10.011], [3.372, 0.773, 9.075], [9.21, 0.554, 7.869], [8.287, 7.394, 8.111], [9.011, 0.156, 11.056], [6.299, 2.237, 5.479], [8.869, 8.301, 5.092], [1.973, 8.338, 10.527], [10.222, 1.77, 7.4], [5.663, 5.774, 12.193], [5.124, 10.475, 11.117], [5.249, 5.576, 10.696], [7.6, 8.695, 7.379], [9.074, 0.353, 9.436], [2.43, 9.941, 7.003], [9.114, 2.893, 14.728], [2.596, 5.803, 19.763], [2.109, 1.478, 12.861], [6.287, 5.796, 19.848], [6.251, 9.368, 23.457], [6.343, 4.472, 18.294], [0.936, 8.586, 17.956], [2.753, 9.371, 23.459], [8.312, 3.462, 18.409], [9.752, 5.814, 19.654], [9.726, 9.871, 18.104], [6.237, 8.233, 19.504], [4.497, 6.966, 21.455], [7.96, 1.776, 14.976], [2.425, 9.347, 16.19], [4.496, 2.968, 23.031], [9.749, 6.93, 23.416], [0.999, 9.69, 21.646], [2.749, 4.116, 23.469], [2.811, 8.255, 19.573], [6.247, 1.675, 23.402], [2.977, 2.995, 19.029], [2.75, 0.305, 21.926], [0.992, 1.72, 21.446], [6.251, 0.306, 21.929], [4.495, 1.715, 21.446], [0.826, 6.12, 17.434], [9.75, 0.31, 21.932], [9.751, 9.373, 23.464], [7.836, 5.869, 17.743], [4.5, 9.688, 21.64], [8.0, 1.719, 21.45], [4.501, 8.222, 23.036], [1.223, 1.954, 19.292], [7.858, 1.839, 19.393], [0.997, 2.968, 23.036], [2.815, 9.682, 18.176], [6.244, 4.116, 23.459], [0.94, 7.751, 15.97], [8.027, 7.2, 19.303], [9.635, 4.766, 17.59], [8.002, 8.222, 23.036], [4.519, 8.347, 17.625], [6.248, 5.556, 21.935], [2.748, 5.557, 21.942], [4.475, 7.004, 19.276], [0.595, 3.53, 18.239], [1.0, 8.224, 23.041], [9.747, 1.677, 23.407], [5.546, 2.772, 17.48], [1.204, 0.674, 17.771], [9.7, 7.302, 15.058], [9.749, 5.56, 21.942], [8.003, 6.968, 21.454], [0.941, 7.134, 19.375], [9.79, 0.893, 19.682], [6.232, 0.496, 19.771], [8.0, 4.442, 21.649], [8.003, 9.691, 21.644], [4.531, 5.449, 17.958], [2.75, 6.929, 23.412], [9.684, 8.433, 19.645], [2.745, 1.674, 23.397], [0.998, 4.443, 21.654], [6.252, 6.926, 23.407], [6.28, 9.661, 18.086], [7.933, 0.546, 17.877], [4.495, 4.439, 21.644], [7.998, 2.97, 23.036], [9.747, 4.119, 23.468], [4.605, 1.895, 19.241], [2.801, 0.558, 19.805], [0.995, 6.971, 21.458], [10.048, 9.764, 16.106], [8.093, 8.562, 17.674], [1.028, 5.156, 11.201], [8.223, 8.965, 14.965], [7.282, 5.366, 13.88], [6.315, 9.782, 16.042], [3.445, 2.438, 15.192], [1.766, 0.858, 15.199], [8.89, 3.725, 13.295], [3.851, 3.154, 13.122], [5.658, 1.613, 13.087], [6.614, 7.25, 14.829], [9.795, 4.494, 11.714], [6.183, 3.107, 19.827], [4.391, 8.418, 15.137], [5.713, 1.561, 15.496], [8.92, 4.214, 15.764], [6.608, 9.648, 13.319], [2.554, 4.671, 18.136], [4.128, 10.459, 14.637], [5.844, 3.91, 14.484], [4.504, 0.41, 17.795]]}, "run_times": ["melt and quench of 2 cells with the learned potential PET-MAD, 64 runs (166 atoms): 3,061 to 6,061 s each on 4 vCPUs (AMD EPYC, Intel Xeon).", "r²SCAN relaxation, 127 runs (166 atoms): 162 to 914 s each on 16 vCPUs (AMD EPYC, Intel Xeon).", "HSE06 single point, 4 runs (166 atoms): 492 to 948 s each on 16 vCPUs (AMD EPYC, Intel Xeon)."]}